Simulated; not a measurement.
{"formula": "Er2Mg2Ru", "space_group": "I4/mmm", "property": "phonon spectrum", "method": {"name": "harmonic phonons by finite displacements in r²SCAN", "program": "Our DFT code for the forces and phonopy 4.13 for the interpolation, with our own scripts for the force constants and sums", "known_error": "In our tests on crystals that r²SCAN makes metals without moments, the entropy at 298 K was typically 2% from the measured one and at worst 13% too low (13 crystals), the highest optical frequency at Γ, without any longitudinal shift, typically 4% and at worst 14% (14), and the zone's boundary wasn't tested."}, "notes": ["The force constants are from frozen waves at 13 distinct wavevectors, on a superlattice that is at least 13 Å across.", "The electrons are smeared by 0.15 eV, which weakens any anomaly that comes from the Fermi surface.", "The sums over the modes are given whether or not the crystal survives to each temperature, and leave out anharmonicity, thermal expansion and the electrons' part.", "The sums also lack the part of the 4f electrons that are held in the core.", "The k-points can move a metal's low modes far: in our tests a denser mesh raised one by half in one metal, and made a large imaginary one real in another.", "An instability that the Fermi surface causes between the calculated wavevectors could be missed, as could a weak one to a uniform strain.", "The Debye temperature is that of a Debye spectrum with the same mean frequency, and can lie far from the usual one, which rests on the sound waves.", "The dispersion's lines are in the reciprocal axes of the conventional cell, and run from Γ up to the wave that doubles the primitive cell. A point with * is interpolated, which is least sure for the lowest branches, and can make a real mode imaginary.", "Wavevectors q are in the reciprocal axes of the conventional cell.", "Our tests of these vibrations against measurement had no crystal with a partly filled 4f shell in the core.", "The remaining notes are on the crystal's structure and ground state.", "Er is calculated as trivalent, with its 4f electrons held in the core, so their moment and levels are left out. Its PAW file is pslibrary's, regenerated with an added f projector that was set by agreement with VASP."], "structure": {"cell": {"a": 3.38, "c": 20.193}, "sites": [["Er", "4e", 0, 0, 0.4201], ["Mg", "4e", 0, 0, 0.2021], ["Ru", "2a", 0, 0, 0]], "relaxed_in": "r²SCAN", "starting_structure": "a calculated one from the Materials Project"}, "values": {"has_imaginary_modes": false, "highest_frequency_cm-1": 237, "optical_frequencies_at_gamma_cm-1": [65, 65, 116, 116, 127, 135, 135, 142, 167, 210, 210, 235], "frequencies_at_zone_boundary_cm-1": {"q = (0, 0, 1)": [33, 33, 33, 50, 50, 106, 122, 122, 133, 133, 158, 160, 210, 210, 232], "q = (1/2, 0, 1/2)": [55, 70, 73, 89, 110, 128, 141, 148, 152, 155, 170, 170, 172, 236, 237], "q = (1/2, 1/2, 0)": [84, 120, 121, 127, 127, 129, 155, 155, 155, 164, 164, 200, 201, 230, 230]}, "dispersion_cm-1": {"(ζ, 0, 0)": {"ζ = 0": [0, 0, 0, 65, 65, 116, 116, 127, 135, 135, 142, 167, 210, 210, 235], "ζ = 1/4*": [41, 47, 68, 78, 88, 111, 136, 139, 139, 151, 152, 159, 198, 222, 236], "ζ = 1/2": [55, 70, 72, 94, 105, 132, 139, 148, 152, 155, 170, 170, 172, 236, 237], "ζ = 3/4*": [37, 45, 64, 77, 91, 130, 133, 137, 138, 138, 153, 161, 198, 223, 235], "ζ = 1": [33, 33, 33, 50, 50, 106, 122, 122, 133, 133, 158, 160, 210, 210, 232]}, "(ζ, ζ, 0)": {"ζ = 0": [0, 0, 0, 65, 65, 116, 116, 127, 135, 135, 142, 167, 210, 210, 235], "ζ = 1/8*": [36, 47, 61, 62, 78, 113, 121, 133, 139, 146, 150, 158, 208, 213, 235], "ζ = 1/4": [58, 84, 88, 96, 102, 125, 131, 138, 147, 149, 158, 166, 207, 221, 234], "ζ = 3/8*": [81, 110, 113, 119, 121, 122, 145, 146, 152, 159, 166, 189, 204, 228, 232], "ζ = 1/2": [84, 120, 121, 127, 127, 129, 155, 155, 155, 164, 164, 200, 201, 230, 230]}, "(0, 0, ζ)": {"ζ = 0": [0, 0, 0, 65, 65, 116, 116, 127, 135, 135, 142, 167, 210, 210, 235], "ζ = 1/4*": [10, 10, 12, 63, 63, 117, 117, 123, 135, 135, 145, 167, 210, 210, 235], "ζ = 1/2": [20, 20, 22, 59, 59, 115, 119, 119, 134, 134, 150, 165, 210, 210, 234], "ζ = 3/4*": [29, 29, 30, 53, 53, 109, 121, 121, 134, 134, 155, 163, 210, 210, 233], "ζ = 1": [33, 33, 33, 50, 50, 106, 122, 122, 133, 133, 158, 160, 210, 210, 232]}}, "density_of_states": {"bin_width_cm-1": 20, "percent_of_modes": [0, 2, 4, 9, 9, 9, 14, 23, 9, 5, 5, 12]}, "mean_frequency_cm-1": 140, "mean_frequency_by_element_cm-1": {"Er": 100, "Mg": 179, "Ru": 140}, "debye_temperature_of_the_mean_frequency_K": 268, "widest_gap_cm-1": 0, "zero_point_energy_meV_per_atom": 26.0, "vibrational_free_energy_meV_per_atom": {"50 K": 25, "100 K": 21, "200 K": -2, "298 K": -35, "600 K": -182, "1000 K": -436}, "vibrational_entropy_J_per_K_mol_atoms": {"50 K": 4.5, "100 K": 13.8, "200 K": 28.1, "298 K": 37.5, "600 K": 54.5, "1000 K": 67.2}, "isochoric_heat_capacity_J_per_K_mol_atoms": {"50 K": 8.9, "100 K": 17.8, "200 K": 22.7, "298 K": 23.9, "600 K": 24.7, "1000 K": 24.8}, "isochoric_specific_heat_at_298_K_J_per_g_K": 0.247, "mean_on_site_force_constant_N_per_m": {"Er": 112, "Mg": 49, "Ru": 123}, "rms_displacement_along_one_axis_at_298_K_Å": {"Er": 0.089, "Mg": 0.118, "Ru": 0.083}, "rms_displacement_along_one_axis_at_0_K_Å": {"Er": 0.035, "Mg": 0.065, "Ru": 0.037}, "rms_displacement_by_axis_at_298_K_Å": {"Er": {"c": 0.095, "perpendicular to c": 0.085}, "Mg": {"c": 0.117, "perpendicular to c": 0.119}, "Ru": {"c": 0.099, "perpendicular to c": 0.074}}}, "ground_state": {"method": "r²SCAN", "program": "our DFT code", "energy_above_hull_meV_per_atom": 0, "magnetic_order_without_4f_moments": "none"}, "notes_on_the_results": {"notes": ["The zone's boundary is listed only where a wave doubles the cell. The softest mode there has 75% of its kinetic energy on Er and 25% on Ru, and moves the atoms mostly perpendicular to c.", "The spectrum has no gap wider than 6 cm⁻¹."]}, "run_times": {"this_property": ["Our DFT code, r²SCAN single point (5 atoms, 1,600 k-points): 40 s on 4 vCPUs (Intel Xeon).", "Our DFT code, r²SCAN single point, 55 runs: from 46 s (10 atoms, 800 k-points) to 6.7 min (20 atoms, 400 k-points) on 16 vCPUs, summing to 3.0 h.", "phonopy, phonon spectrum and thermal properties from given force constants (5 atoms): 1 s on 4 vCPUs (AMD EPYC).", "phonopy, phonon density of states from given force constants (5 atoms): 2 s on 4 vCPUs (AMD EPYC).", "phonopy, phonon dispersion from given force constants (5 atoms): 2 s on 4 vCPUs (AMD EPYC).", "Together these used 48 vCPU-hours."]}}